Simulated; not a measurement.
{"formula": "Ti3AlB4", "space_group": "Pmmm", "property": "optical response and colour of a metal", "method": {"name": "r²SCAN", "program": "dft", "known_error": "In our tests on 21 metals, its reflectance near 633 nm missed the measured one by 4 percentage points in the median, but by 19 to 28 in copper, TiN and AuAl₂, and in an earlier test by 38 in VN."}, "notes": ["The spectrum is that of independent particles, without local fields or spin–orbit coupling. The free electrons' damping isn't calculated, but taken as 0.1 eV. The transitions between bands are smeared by 0.1 eV, and their lifetimes, which would smooth peaks and dips, are left out.", "A reflectance is a flat surface's at normal incidence, and the colour is that of its mirror reflection in daylight. They and ε are means over polarisations. The film is free-standing and has that mean ε, and the sunlight is AM1.5G. The sphere is far smaller than the wavelength, and a value for a range is a mean over photon energy. The dip is the lowest clear local minimum from 390 to 750 nm, and its place is only rough.", "The lowest plasmon is taken as the first energy at which ε₁ rises through zero with an ε₂ under 2, or under 5 if that zero is sharp. The strongest peak of energy loss can lie far higher. Over 8 eV ε₁ often grazes zero, so the plasmon can be many eV wide, and another zero could have counted. Its energy hasn't been tested against measurement."], "structure": {"cell": {"a": 3.03, "b": 3.289, "c": 8.229}, "sites": [["Ti", "1a", 0, 0, 0], ["Ti", "2s", 0.5, 0, 0.3046], ["Al", "1g", 0, 0.5, 0.5], ["B", "2r", 0, 0.5, 0.2152], ["B", "2t", 0.5, 0.5, 0.1079]], "relaxed_in": "r²SCAN", "starting_structure": "a calculated one, made by putting other elements into a structure from the Materials Project or the Crystallography Open Database and relaxing it with the learned potential PET-OMat"}, "values": {"unscreened_plasma_energy_of_free_electrons_eV": 3.22, "least_unscreened_plasma_energy_over_polarisations_eV": 2.65, "polarisation_of_plasmon_and_onset": "along a", "lowest_plasmon_eV": 21.35, "interband_onset_eV": null, "reflectance_percent": {"450 nm": 46, "550 nm": 49, "633 nm": 53, "650 nm": 53}, "permittivity_at_633_nm": {"ε1": 2.7, "ε2": 21}, "dip_in_reflectance": {"wavelength_nm": 450, "reflectance_percent": 46}, "interband_ε2": {"0.5 eV": 52, "0.75 eV": 44, "1 eV": 33, "1.25 eV": 23, "1.5 eV": 22, "2 eV": 20, "3 eV": 18, "5 eV": 8.9}, "colour_CIELAB": {"L*": 76, "a*": 2, "b*": 3, "C*": 3}, "sunlight_absorbed_by_an_opaque_piece_percent": 46, "daylight_through_a_10_nm_film_percent": 25, "width_of_hyperbolic_range_eV": 0.0, "absorption_of_a_small_sphere_in_water_um2_per_um3": {"400 to 700 nm": 13, "700 to 1350 nm": 5.3}, "mean_interband_ε2_from_800_to_2500_nm": 33}, "ground_state": {"method": "r²SCAN", "program": "dft", "energy_above_hull_meV_per_atom": 38, "magnetic_order": "none"}, "notes_on_the_results": {"notes": ["The free electrons' plasma energy is 3.22 eV (3.7 along a, 3.3 along b and 2.6 along c). The plasmon is given for light polarised along a, where the crystal conducts best. That polarisation's ε₁ first rises through zero at 0.67 eV, but with an ε₂ of 45 that is too damped to count as a plasmon. The lowest zero that is sharp, or has little loss, is the plasmon at 21.35 eV.", "For light polarised along a, the ε₂ of the transitions between bands is already over 1 at 0.3 eV, the lowest energy that is looked at, so no onset is given. A clear window, in which it stays under 1 just above the plasmon, is looked for only where the plasmon lies under 5 eV.", "At 633 nm, by axis, ε is −0.94 + 23i along a, 8.6 + 17i along b and 0.35 + 23i along c. Depending on the polarisation, it reflects 57% along a, 46% along b and 56% along c, a contrast of 11 points.", "The absorption of a small sphere of it in water has no strong, clear peak between 0.5 and 5 eV, but rises to 52 μm² per μm³ by 5 eV. The sphere's plasmon needs ε₁ near −3.5 and a small ε₂.", "From 5.07 eV to 6.28 eV, ε₁ is negative for one polarisation and positive for another, and that is the widest of several such stretches. But to count as hyperbolic it has to be larger in size than ε₂ in both, and no such range is 0.05 eV wide. Within that stretch it comes nearest at 5.72 eV, where ε is 2.4 + 6.4i along a, −1.3 + 9.4i along b and 0.73 + 6.1i along c."]}, "run_times": {"this_property": ["r²SCAN single point with independent-particle optics (8 atoms, 704 k-points, 352-point k-mesh for the optics, 71 bands, k·p interpolation between the k-points): 58 s on 4 vCPUs (AMD EPYC)."]}}